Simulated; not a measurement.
{"formula": "La3Se4", "space_group": "I-43d", "property": "vacancy", "of": {"defect": "Se vacancy", "charge": 0}, "method": {"name": "r²SCAN+rVV10 supercell, relaxed in a fixed cell", "program": "dft", "known_error": "In 25 pure metals the vacancy's energy was 0.3 eV from the measured one on average and up to 1.1 eV off; no alloy or metallic compound was checked, and of magnetic compounds only two oxides, whose O vacancies were 0.3 and 0.9 eV too high."}, "notes": ["It is in a supercell of 56 atoms that repeats every 12.8 Å.", "Its cell was run without spin, so no moment was looked for.", "In the compound the chemical potential of Se is at most its element's, and wherever it is lower, the vacancy costs less by as much."], "values": {"formation_energy_with_its_atom_put_in_its_element_eV": 4.19, "the_same_with_no_atom_moved_eV": 4.41, "element_as": "trigonal Se (space group P3_121)", "change_of_net_moment_muB": null}, "structure": {"cell": {"a": 9.057}, "sites": [["La", "12a", 0.375, 0, 0.25], ["Se", "16c", 0.0752, 0.0752, 0.0752]], "relaxed_in": "r²SCAN+rVV10", "starting_structure": "a measured one from the Crystallography Open Database"}, "ground_state": {"method": "r²SCAN+rVV10", "program": "dft", "energy_above_hull_meV_per_atom": 6, "magnetic_order": "none"}, "notes_on_the_results": {"notes": ["Relaxing moves the nearest atoms: 6 La by between 0.02 Å inwards and 0.10 Å outwards; 3 Se by 0.19 Å inwards.", "A learned potential (PET-OMat) gave DFT its first guess, and found no other low minimum by pushing the atoms around this vacancy."]}, "run_times": {"this_property": ["The learned potential PET-OMat, relaxations of a supercell with a vacancy (55 atoms, 1 defect position): 24 s on 16 vCPUs (AMD EPYC).", "r²SCAN+rVV10 relaxation in a fixed cell, 2 runs (16 k-points): 66 s (55 atoms, 5 steps) and 68 s (56 atoms, 4 steps) on 16 vCPUs (Intel Xeon).", "r²SCAN+rVV10 single point, 3 runs: from 18 s (14 atoms, 500 k-points) to 3.1 min (55 atoms, 5×5×5 k-mesh) on 16 vCPUs (Intel Xeon), summing to 4.1 min.", "r²SCAN+rVV10 single point (14 atoms, 4×4×4 k-mesh): 23 s on 4 vCPUs (Intel Xeon).", "Together these used 1.8 vCPU-hours.", "Its runs, timed or not, include those on the perfect crystal, but not any shared ones behind its element's energy."]}}